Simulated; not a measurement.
{"formula": "InGeS3", "space_group": "P-31m", "property": "vacancy", "of": {"defect": "Ge vacancy", "charge": 0}, "method": {"name": "r²SCAN+rVV10 supercell, relaxed in a fixed cell", "program": "dft", "known_error": "In 25 pure metals the vacancy's energy was 0.3 eV from the measured one on average and up to 1.1 eV off, and five vacancies other than O's in compounds with a gap were 0.2 to 1.1 eV too low; no alloy or metallic compound was checked, and of magnetic compounds only two oxides, whose O vacancies were 0.3 and 0.9 eV too high."}, "notes": ["It is in a supercell of 60 atoms that repeats every 10.9 Å.", "In the compound the chemical potential of Ge is at most its element's, and wherever it is lower, the vacancy costs less by as much.", "Only the neutral defect was calculated, though in a crystal with a gap a charged one may cost less.", "The remaining notes are on the crystal's structure and ground state.", "The gap in r²SCAN+rVV10 is typically 20 to 30% too narrow, by our tests."], "caution": "Some of these results are doubtful; see the notes after them.", "structure": {"cell": {"a": 6.298, "c": 6.549}, "sites": [["In", "2c", "1/3", "2/3", 0], ["Ge", "2e", 0, 0, 0.1782], ["S", "6k", 0.3433, 0, 0.2581]], "relaxed_in": "r²SCAN+rVV10", "starting_structure": "a calculated one from the Alexandria database"}, "values": {"formation_energy_with_its_atom_put_in_its_element_eV": 2.32, "element_as": "Ge (space group Fd-3m)", "change_of_net_moment_muB": 0.0}, "ground_state": {"method": "r²SCAN+rVV10", "program": "dft", "energy_above_hull_meV_per_atom": 6, "magnetic_order": "none"}, "notes_on_the_results": {"notes": ["With no atom moved, it would take 5.04 eV in a run without spin, and perhaps far less with spin.", "Relaxing moves the nearest atoms: 3 S by between 1.15 Å inwards and 0.10 Å outwards; 1 Ge by 0.96 Å inwards. That counts only the distance from the site, and the whole move is up to 1.71 Å. The distances that shorten by 0.4 Å or more, to under 3.6 Å, are 1 S–S from 3.74 to 2.06 Å, 1 Ge–S from 3.58 to 2.30 Å, 1 Ge–S from 3.58 to 2.44 Å, 1 In–S from 4.56 to 3.53 Å, 1 S–S from 3.74 to 3.13 Å, 2 S–S from 3.79 to 3.35 Å and 3 more, which may include new bonds.", "The crystal's gap in r²SCAN+rVV10 is 1.44 eV, and the vacancy leaves no level deep in it, and no free electrons or holes. Its filled levels lie up to about 0.1 eV above the valence band.", "A learned potential (PET-OMat) gave DFT its first guess. It also pushed the atoms around this vacancy to look for other minima, and the lowest that it reached in that way led DFT to the form that counts. Such a search can miss a still lower one. Two further starting structures for DFT had a new bond between two of the vacancy's anions, or one anion moved into the empty site. Those gave no clearly lower form. Also relaxed: the same site from a starting structure with bonded anions, 0.26 eV higher (its largest move is Ge's 1.00 Å and its shortest new contact is S–S at 2.13 Å); the same site from the undistorted crystal, 0.65 eV higher (its largest move is Ge's 1.08 Å and its shortest new contact is Ge–S at 2.46 Å); the same site from its first guess, 0.67 eV higher (its largest move is Ge's 1.17 Å and its shortest new contact is Ge–S at 2.44 Å).", "The remaining notes are on the crystal's structure and ground state.", "The crystal lies 6 meV per atom above another structure of this formula, one from our own calculations in space group R-3."]}, "run_times": {"this_property": ["The learned potential PET-OMat, relaxations of a supercell with a vacancy (59 atoms, 1 defect position): 66 s on 16 vCPUs (AMD EPYC).", "r²SCAN+rVV10 relaxation in a fixed cell, 7 runs (9 k-points): from 26 s (59 atoms, 6 steps) to 53 s (59 atoms, 12 steps) on 16 vCPUs (AMD EPYC), summing to 5.3 min.", "r²SCAN+rVV10 single point, 12 runs (59 atoms): from 16 s (9 k-points) to 45 s (9 k-points, spin-polarised) on 16 vCPUs (AMD EPYC), summing to 7.2 min.", "r²SCAN+rVV10 single point, 2 runs (10 atoms): 10 s (108 k-points) and 15 s (54 k-points) on 4 vCPUs (AMD EPYC).", "Together these used 3.6 vCPU-hours.", "Its runs, timed or not, include those on the perfect crystal, but not any shared ones behind its element's energy."]}}